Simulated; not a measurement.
{"series": "C at the interfaces of Ru (hcp)", "what_changes": "the other material or the faces that meet", "about": "These values are gathered from the members' own records, and the series may have further members that aren't given here. A pair of members is compared in the methods that have both. The methods disagree on it if two put it in opposite orders, each by more than any stated margin, and it's otherwise too close to tell if one is within that margin. Signs are counted likewise. A percentage is null where the mean size is within the margin. Agreement between methods doesn't show that they're right.", "quantities": [{"quantity": "segregation energy, in eV: the guest's lowest form at the interface less its lowest in the bulk, so negative where it's bound", "methods_and_checks": [{"for": ["coincidence interface of Ru(0001) with two sheets of graphene"], "about": "r²SCAN+rVV10 relaxations, from a learned potential's search, with the other methods as single points on those structures, scaled to their own lattices. They're at 0 K, with one guest in a small periodic cell. In our tests on 6 cases at interfaces, twice the area moved the lowest segregation energy by 0.04 eV on average (8% of the mean size, and at most 0.11 eV), and the change in the work of separation by 0.07 eV on average (8% of the mean size, and at most 0.18 eV). Harder searches on other potentials found a form over 0.05 eV lower, in the bulk or at the interface, in none of 20 random cases, and on the faces in 4 of 20. None of those tests had a compound wire or SiO2. Too few measurements could be compared to pass or fail our segregation energies at interfaces. Against the only one, a loosely measured enthalpy at Al's interface with Al₂O₃, r²SCAN bound the guest too weakly, by 57% of the measured size."}, {"for": ["coincidence interface of Ru(0001) with TiN(001)", "coincidence interface of Ru(0001) with N-terminated TiN(111)", "coincidence interface of Ru(0001) with β-Si3N4(0001)", "coincidence interface of Ru(0001) with N-terminated WC-type TaN(0001)", "coincidence interface of Ru(0001) with N-terminated wurtzite AlN(000-1)", "coincidence interface of Ru(0001) with Si-terminated 3C-SiC(111)", "coincidence interface of Ru(0001) with O-terminated α-quartz SiO2(0001)", "coincidence interface of Ru(0001) with Ti(0001)", "coincidence interface of Ru(0001) with Ti-terminated TiN(111)", "coincidence interface of Ru(0001) with bcc Ta(110)", "coincidence interface of Ru(0001) with Ta-terminated WC-type TaN(0001)"], "about": "r²SCAN relaxations, from a learned potential's search, with the other methods as single points on those structures, scaled to their own lattices. They're at 0 K, with one guest in a small periodic cell. In our tests on 6 cases at interfaces, twice the area moved the lowest segregation energy by 0.04 eV on average (8% of the mean size, and at most 0.11 eV), and the change in the work of separation by 0.07 eV on average (8% of the mean size, and at most 0.18 eV). Harder searches on other potentials found a form over 0.05 eV lower, in the bulk or at the interface, in none of 20 random cases, and on the faces in 4 of 20. None of those tests had a compound wire or SiO2. Too few measurements could be compared to pass or fail our segregation energies at interfaces. Against the only one, a loosely measured enthalpy at Al's interface with Al₂O₃, r²SCAN bound the guest too weakly, by 57% of the measured size."}, {"for": ["coincidence interface of Ru(0001) with hcp Co(0001)"], "about": "In our tests on 6 cases at interfaces, twice the area moved the lowest segregation energy by 0.04 eV on average (8% of the mean size, and at most 0.11 eV), and the change in the work of separation by 0.07 eV on average (8% of the mean size, and at most 0.18 eV). Harder searches on other potentials found a form over 0.05 eV lower, in the bulk or at the interface, in none of 20 random cases, and on the faces in 4 of 20. None of those tests had a compound wire or SiO2. Too few measurements could be compared to pass or fail our segregation energies at interfaces. Against the only one, a loosely measured enthalpy at Al's interface with Al₂O₃, r²SCAN bound the guest too weakly, by 57% of the measured size."}], "members": [{"member": "coincidence interface of Ru(0001) with two sheets of graphene", "note": "In RPBE+D4, at the interface, the program questioned a state or an energy (dispersion_reference_change).", "r²SCAN+rVV10": -0.26, "rev-vdW-DF2": -0.24, "RPBE+D4": -0.47}, {"member": "coincidence interface of Ru(0001) with TiN(001)", "r²SCAN": -1.04, "PBEsol": -1.09}, {"member": "coincidence interface of Ru(0001) with N-terminated TiN(111)", "r²SCAN": -0.33, "PBEsol": -0.4, "RPBE": -0.28}, {"member": "coincidence interface of Ru(0001) with β-Si3N4(0001)", "r²SCAN": -1.28, "PBEsol": -1.2, "RPBE": -1.25}, {"member": "coincidence interface of Ru(0001) with N-terminated WC-type TaN(0001)", "r²SCAN": -0.62, "PBEsol": -0.6, "RPBE": -0.53}, {"member": "coincidence interface of Ru(0001) with N-terminated wurtzite AlN(000-1)", "r²SCAN": -0.72, "PBEsol": -0.59, "RPBE": -0.58}, {"member": "coincidence interface of Ru(0001) with Si-terminated 3C-SiC(111)", "r²SCAN": -0.64, "PBEsol": -0.6, "RPBE": -0.58}, {"member": "coincidence interface of Ru(0001) with hcp Co(0001)"}, {"member": "coincidence interface of Ru(0001) with O-terminated α-quartz SiO2(0001)", "r²SCAN": -1.44, "PBEsol": -1.38, "RPBE": -1.28}, {"member": "coincidence interface of Ru(0001) with Ti(0001)", "note": "A form at the interface that relaxed about 1.5 eV lower isn't counted, since in it the guest had moved into a grain.", "r²SCAN": -2.14, "PBEsol": -2.1, "RPBE": -1.88}, {"member": "coincidence interface of Ru(0001) with Ti-terminated TiN(111)", "r²SCAN": -2.03, "PBEsol": -1.97, "RPBE": -1.82}, {"member": "coincidence interface of Ru(0001) with bcc Ta(110)", "r²SCAN": -1.82, "PBEsol": -1.69, "RPBE": -1.61}, {"member": "coincidence interface of Ru(0001) with Ta-terminated WC-type TaN(0001)", "r²SCAN": -2.35, "PBEsol": -2.26, "RPBE": -2.11}]}, {"quantity": "change in the ideal work of separation, in eV for each guest, when the interface is parted into two free faces, with the guest on the face of the wire", "methods_and_checks": [{"for": ["coincidence interface of Ru(0001) with two sheets of graphene"], "about": "r²SCAN+rVV10 relaxations, from a learned potential's search, with the other methods as single points on those structures, scaled to their own lattices. They're at 0 K, with one guest in a small periodic cell. In our tests on 6 cases at interfaces, twice the area moved the lowest segregation energy by 0.04 eV on average (8% of the mean size, and at most 0.11 eV), and the change in the work of separation by 0.07 eV on average (8% of the mean size, and at most 0.18 eV). Harder searches on other potentials found a form over 0.05 eV lower, in the bulk or at the interface, in none of 20 random cases, and on the faces in 4 of 20. None of those tests had a compound wire or SiO2. This sort missed its lab check, of the sign of a guest's effect on adhesion. With the guest in the lowest form that counted on either face, r²SCAN (in some cases r²SCAN+rVV10) had the right sign in 12 of 13 cases where it lowers a measured adhesion, and in 6 of 11 where it raises one (3 of 11 before we found values on oxides' faces unsound, and stopped counting them). With the guest kept on the wire's face those were 9 of 13 and 9 of 11. Most of the measurements are loose, and a bare face can be far more reactive than a real one."}, {"for": ["coincidence interface of Ru(0001) with TiN(001)", "coincidence interface of Ru(0001) with N-terminated TiN(111)", "coincidence interface of Ru(0001) with β-Si3N4(0001)", "coincidence interface of Ru(0001) with N-terminated WC-type TaN(0001)", "coincidence interface of Ru(0001) with N-terminated wurtzite AlN(000-1)", "coincidence interface of Ru(0001) with Si-terminated 3C-SiC(111)", "coincidence interface of Ru(0001) with O-terminated α-quartz SiO2(0001)", "coincidence interface of Ru(0001) with Ti(0001)", "coincidence interface of Ru(0001) with Ti-terminated TiN(111)", "coincidence interface of Ru(0001) with bcc Ta(110)", "coincidence interface of Ru(0001) with Ta-terminated WC-type TaN(0001)"], "about": "r²SCAN relaxations, from a learned potential's search, with the other methods as single points on those structures, scaled to their own lattices. They're at 0 K, with one guest in a small periodic cell. In our tests on 6 cases at interfaces, twice the area moved the lowest segregation energy by 0.04 eV on average (8% of the mean size, and at most 0.11 eV), and the change in the work of separation by 0.07 eV on average (8% of the mean size, and at most 0.18 eV). Harder searches on other potentials found a form over 0.05 eV lower, in the bulk or at the interface, in none of 20 random cases, and on the faces in 4 of 20. None of those tests had a compound wire or SiO2. This sort missed its lab check, of the sign of a guest's effect on adhesion. With the guest in the lowest form that counted on either face, r²SCAN (in some cases r²SCAN+rVV10) had the right sign in 12 of 13 cases where it lowers a measured adhesion, and in 6 of 11 where it raises one (3 of 11 before we found values on oxides' faces unsound, and stopped counting them). With the guest kept on the wire's face those were 9 of 13 and 9 of 11. Most of the measurements are loose, and a bare face can be far more reactive than a real one."}, {"for": ["coincidence interface of Ru(0001) with hcp Co(0001)"], "about": "In our tests on 6 cases at interfaces, twice the area moved the lowest segregation energy by 0.04 eV on average (8% of the mean size, and at most 0.11 eV), and the change in the work of separation by 0.07 eV on average (8% of the mean size, and at most 0.18 eV). Harder searches on other potentials found a form over 0.05 eV lower, in the bulk or at the interface, in none of 20 random cases, and on the faces in 4 of 20. None of those tests had a compound wire or SiO2. This sort missed its lab check, of the sign of a guest's effect on adhesion. With the guest in the lowest form that counted on either face, r²SCAN (in some cases r²SCAN+rVV10) had the right sign in 12 of 13 cases where it lowers a measured adhesion, and in 6 of 11 where it raises one (3 of 11 before we found values on oxides' faces unsound, and stopped counting them). With the guest kept on the wire's face those were 9 of 13 and 9 of 11. Most of the measurements are loose, and a bare face can be far more reactive than a real one."}], "members": [{"member": "coincidence interface of Ru(0001) with two sheets of graphene", "note": "In RPBE+D4, at the interface, the program questioned a state or an energy (dispersion_reference_change).", "r²SCAN+rVV10": -1.5, "rev-vdW-DF2": -1.33, "RPBE+D4": -1.04}, {"member": "coincidence interface of Ru(0001) with TiN(001)", "r²SCAN": -0.74, "PBEsol": -0.53, "RPBE": -0.59}, {"member": "coincidence interface of Ru(0001) with N-terminated TiN(111)", "r²SCAN": -1.4, "PBEsol": -1.17, "RPBE": -1.26}, {"member": "coincidence interface of Ru(0001) with β-Si3N4(0001)", "note": "So its faces are metastable, and the value of a guest that disturbs them is unsure by up to about 0.7 eV. The bare Si3N4 is rough and soft. ", "r²SCAN": -0.52, "PBEsol": -0.45, "RPBE": -0.36}, {"member": "coincidence interface of Ru(0001) with N-terminated WC-type TaN(0001)", "note": "So its faces are metastable, and the value of a guest that disturbs them is unsure by up to about 0.5 eV.", "r²SCAN": -1.09, "PBEsol": -0.97}, {"member": "coincidence interface of Ru(0001) with N-terminated wurtzite AlN(000-1)", "note": "In r²SCAN, PBEsol and RPBE, on the faces, the cell without the guest is magnetic, and the guest can change its moments. ", "r²SCAN": -1.01, "RPBE": -0.97}, {"member": "coincidence interface of Ru(0001) with Si-terminated 3C-SiC(111)", "note": "In r²SCAN, PBEsol and RPBE, on the faces, the cell without the guest is magnetic, and the guest can change its moments. ", "r²SCAN": -1.08, "PBEsol": -0.98, "RPBE": -0.97}, {"member": "coincidence interface of Ru(0001) with hcp Co(0001)"}, {"member": "coincidence interface of Ru(0001) with O-terminated α-quartz SiO2(0001)", "note": "So its faces are metastable, and the value of a guest that disturbs them is unsure by up to about 3.3 eV. The bare oxygen-rich face is far more reactive than a real one, and the lowest way of pairing its oxygens wasn't searched for.", "r²SCAN": -0.31, "PBEsol": -0.22, "RPBE": -0.28}, {"member": "coincidence interface of Ru(0001) with Ti(0001)", "note": "A form at the interface that relaxed about 1.5 eV lower isn't counted, since in it the guest had moved into a grain. In r²SCAN, PBEsol and RPBE, on the faces, the cell without the guest is magnetic, and the guest can change its moments. The clean Ru parts more easily within itself, so this isn't where the joint would break, and its own atoms may also gain by staying on the other face.", "r²SCAN": 0.35, "PBEsol": 0.47, "RPBE": 0.28}, {"member": "coincidence interface of Ru(0001) with Ti-terminated TiN(111)", "note": "In r²SCAN, PBEsol and RPBE, on the faces, the cell without the guest is magnetic, and the guest can change its moments. The clean Ru parts more easily within itself, so this isn't where the joint would break, and its own atoms may also gain by staying on the other face.", "r²SCAN": 0.27, "PBEsol": 0.38, "RPBE": 0.25}, {"member": "coincidence interface of Ru(0001) with bcc Ta(110)", "note": "The clean Ru parts more easily within itself, so this isn't where the joint would break, and its own atoms may also gain by staying on the other face.", "r²SCAN": 0.12, "PBEsol": 0.14, "RPBE": 0.09}, {"member": "coincidence interface of Ru(0001) with Ta-terminated WC-type TaN(0001)", "note": "In r²SCAN, on the faces, the cell without the guest is magnetic, which may be an artefact. The clean Ru parts more easily within itself, so this isn't where the joint would break, and its own atoms may also gain by staying on the other face.", "r²SCAN": 0.59, "PBEsol": 0.66, "RPBE": 0.54}]}, {"quantity": "change in the ideal work of separation, in eV for each guest, when the interface is parted into two free faces, with the guest on the face of the other material", "methods_and_checks": [{"for": ["coincidence interface of Ru(0001) with two sheets of graphene"], "about": "r²SCAN+rVV10 relaxations, from a learned potential's search, with the other methods as single points on those structures, scaled to their own lattices. They're at 0 K, with one guest in a small periodic cell. In our tests on 6 cases at interfaces, twice the area moved the lowest segregation energy by 0.04 eV on average (8% of the mean size, and at most 0.11 eV), and the change in the work of separation by 0.07 eV on average (8% of the mean size, and at most 0.18 eV). Harder searches on other potentials found a form over 0.05 eV lower, in the bulk or at the interface, in none of 20 random cases, and on the faces in 4 of 20. None of those tests had a compound wire or SiO2. This sort missed its lab check, of the sign of a guest's effect on adhesion. With the guest in the lowest form that counted on either face, r²SCAN (in some cases r²SCAN+rVV10) had the right sign in 12 of 13 cases where it lowers a measured adhesion, and in 6 of 11 where it raises one (3 of 11 before we found values on oxides' faces unsound, and stopped counting them). With the guest kept on the wire's face those were 9 of 13 and 9 of 11. Most of the measurements are loose, and a bare face can be far more reactive than a real one."}, {"for": ["coincidence interface of Ru(0001) with TiN(001)", "coincidence interface of Ru(0001) with N-terminated TiN(111)", "coincidence interface of Ru(0001) with β-Si3N4(0001)", "coincidence interface of Ru(0001) with N-terminated WC-type TaN(0001)", "coincidence interface of Ru(0001) with N-terminated wurtzite AlN(000-1)", "coincidence interface of Ru(0001) with Si-terminated 3C-SiC(111)", "coincidence interface of Ru(0001) with Ti(0001)", "coincidence interface of Ru(0001) with Ti-terminated TiN(111)", "coincidence interface of Ru(0001) with bcc Ta(110)", "coincidence interface of Ru(0001) with Ta-terminated WC-type TaN(0001)"], "about": "r²SCAN relaxations, from a learned potential's search, with the other methods as single points on those structures, scaled to their own lattices. They're at 0 K, with one guest in a small periodic cell. In our tests on 6 cases at interfaces, twice the area moved the lowest segregation energy by 0.04 eV on average (8% of the mean size, and at most 0.11 eV), and the change in the work of separation by 0.07 eV on average (8% of the mean size, and at most 0.18 eV). Harder searches on other potentials found a form over 0.05 eV lower, in the bulk or at the interface, in none of 20 random cases, and on the faces in 4 of 20. None of those tests had a compound wire or SiO2. This sort missed its lab check, of the sign of a guest's effect on adhesion. With the guest in the lowest form that counted on either face, r²SCAN (in some cases r²SCAN+rVV10) had the right sign in 12 of 13 cases where it lowers a measured adhesion, and in 6 of 11 where it raises one (3 of 11 before we found values on oxides' faces unsound, and stopped counting them). With the guest kept on the wire's face those were 9 of 13 and 9 of 11. Most of the measurements are loose, and a bare face can be far more reactive than a real one."}, {"for": ["coincidence interface of Ru(0001) with hcp Co(0001)"], "about": "In our tests on 6 cases at interfaces, twice the area moved the lowest segregation energy by 0.04 eV on average (8% of the mean size, and at most 0.11 eV), and the change in the work of separation by 0.07 eV on average (8% of the mean size, and at most 0.18 eV). Harder searches on other potentials found a form over 0.05 eV lower, in the bulk or at the interface, in none of 20 random cases, and on the faces in 4 of 20. None of those tests had a compound wire or SiO2. This sort missed its lab check, of the sign of a guest's effect on adhesion. With the guest in the lowest form that counted on either face, r²SCAN (in some cases r²SCAN+rVV10) had the right sign in 12 of 13 cases where it lowers a measured adhesion, and in 6 of 11 where it raises one (3 of 11 before we found values on oxides' faces unsound, and stopped counting them). With the guest kept on the wire's face those were 9 of 13 and 9 of 11. Most of the measurements are loose, and a bare face can be far more reactive than a real one."}], "members": [{"member": "coincidence interface of Ru(0001) with two sheets of graphene", "note": "In RPBE+D4, at the interface, the program questioned a state or an energy (dispersion_reference_change).", "r²SCAN+rVV10": 5.1, "rev-vdW-DF2": 4.99, "RPBE+D4": 5.41}, {"member": "coincidence interface of Ru(0001) with TiN(001)", "r²SCAN": 1.57, "PBEsol": 1.82, "RPBE": 1.61}, {"member": "coincidence interface of Ru(0001) with N-terminated TiN(111)", "r²SCAN": -0.51, "PBEsol": -1.34, "RPBE": -0.6}, {"member": "coincidence interface of Ru(0001) with β-Si3N4(0001)", "note": "So its faces are metastable, and the value of a guest that disturbs them is unsure by up to about 0.7 eV. The bare Si3N4 is rough and soft. "}, {"member": "coincidence interface of Ru(0001) with N-terminated WC-type TaN(0001)", "note": "So its faces are metastable, and the value of a guest that disturbs them is unsure by up to about 0.5 eV.", "r²SCAN": 0.25, "PBEsol": 0.16, "RPBE": 0.43}, {"member": "coincidence interface of Ru(0001) with N-terminated wurtzite AlN(000-1)", "note": "In r²SCAN, PBEsol and RPBE, on the faces, the cell without the guest is magnetic, and the guest can change its moments. "}, {"member": "coincidence interface of Ru(0001) with Si-terminated 3C-SiC(111)", "note": "In r²SCAN, PBEsol and RPBE, on the faces, the cell without the guest is magnetic, and the guest can change its moments. ", "r²SCAN": -0.27, "PBEsol": -0.62, "RPBE": -0.37}, {"member": "coincidence interface of Ru(0001) with hcp Co(0001)"}, {"member": "coincidence interface of Ru(0001) with Ti(0001)", "note": "A form at the interface that relaxed about 1.5 eV lower isn't counted, since in it the guest had moved into a grain. In r²SCAN, PBEsol and RPBE, on the faces, the cell without the guest is magnetic, and the guest can change its moments. The clean Ru parts more easily within itself, so this isn't where the joint would break, and its own atoms may also gain by staying on the other face.", "r²SCAN": -0.32, "PBEsol": -0.35, "RPBE": -0.3}, {"member": "coincidence interface of Ru(0001) with Ti-terminated TiN(111)", "note": "In r²SCAN, PBEsol and RPBE, on the faces, the cell without the guest is magnetic, and the guest can change its moments. The clean Ru parts more easily within itself, so this isn't where the joint would break, and its own atoms may also gain by staying on the other face.", "r²SCAN": 0.32, "PBEsol": 0.52, "RPBE": 0.27}, {"member": "coincidence interface of Ru(0001) with bcc Ta(110)", "note": "The clean Ru parts more easily within itself, so this isn't where the joint would break, and its own atoms may also gain by staying on the other face.", "r²SCAN": -1.14, "PBEsol": -0.93, "RPBE": -1.04}, {"member": "coincidence interface of Ru(0001) with Ta-terminated WC-type TaN(0001)", "note": "In r²SCAN, on the faces, the cell without the guest is magnetic, which may be an artefact. The clean Ru parts more easily within itself, so this isn't where the joint would break, and its own atoms may also gain by staying on the other face.", "r²SCAN": -0.15, "PBEsol": 0.39, "RPBE": -0.1}]}]}